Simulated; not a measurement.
{"material": "amorphous Sc₀.₇Al₀.₃O₀.₉₁N₀.₃₉ on GaN", "family": "amorphous insulators on GaN and silicon carbide", "design": {"channel": "GaN", "host": "Sc", "guest": "Al", "share": 0.3, "nitrogen": 0.3}, "what": "one cell of amorphous Sc₀.₇Al₀.₃O₀.₉₁N₀.₃₉", "formula": "Al15Sc35N20O45", "method": "Quenched from the melt with the learned potential PET-MAD, which also gave the vibrations, and relaxed with its cell in r²SCAN (our DFT code). The gap with vibrations is from one snapshot, so its difference from the gap at rest is noisy. A gap is at Γ. It passes over one filled level for every 20 anions, and up to as many empty ones that are spread over fewer than ten atoms. The optical permittivity is from r²SCAN in VASP.", "check_against_measurements": {"summary": "Barriers for holes were compared with 18 photoemission values from three groups, mostly of simple oxides on GaN. A change of insulator within one group's values was 0.63 eV off, against 1.03 eV for predicting no change, but among the metal oxides alone it was hardly better than predicting no change. Barriers for electrons failed the same check (1.6 eV off, no better than no change), and oxynitrides, the interface's own dipole and the other properties are unchecked.", "properties": {"barrier for holes": {"bar": "missed, with an error in a change of 0.63 eV, where 0.5 was allowed and predicting no change gives 1.03", "least_change_taken_as_resolved": "0.65 eV"}}, "failed": {"barrier for electrons": "an error in a change of 1.63 eV, against a bar of 0.50 and 1.60 for predicting no change"}}, "known_limit": "Against 12 measured cases on GaN and SiC, ten of this method's conduction edges were within about 0.8 eV, as often high as low. MgO's was about 3 eV too low, and that of an oxide of Al and Ti 1.5 eV too high. So a change in the barrier for electrons between insulators was no better than predicting none.", "caveats": ["By our own rule, a cell is partly crystallised if its cations' strongest Bragg peak is over half a perfect crystal's. Glassy ones have 0.15 to 0.4 of it, and some lie between.", "The hybrid's gaps of these glasses can miss those of real films by about 2 eV either way. Silica's is 9.9 eV against a measured 8.9 (Afanas'ev and Stesmans, 2000), and MgO's barriers on GaN are 2.3 eV for holes and 0.1 for electrons, against a measured 1.2 and 2.8 (Supardan and colleagues, 2019)."], "quench_ps": 13.8, "partly_crystallised": false, "gap_ev": {"r2scan": 3.338, "hse06": 4.211, "dielectric_dependent_pbe0": 4.796, "dielectric_dependent_pbe0_with_vibrations": 4.592}, "cations": {"Al": {"anions_around": 4.0, "median_bond_angstrom": 1.819}, "Sc": {"anions_around": 5.4, "median_bond_angstrom": 2.126}}, "largest_force_left_ev_angstrom": 0.283, "structure_from_learned_potential": {"lattice_angstrom": [[11.374, 0.0, 0.0], [0.0, 11.374, 0.0], [0.0, 0.0, 11.374]], "sites_fractional": [["N", 0.0631, 0.8834, 0.4221], ["O", 0.8634, 0.4818, 0.7536], ["Sc", 0.4713, 0.8414, 0.4991], ["N", 0.1156, 0.0894, 0.0146], ["Sc", 0.8493, 0.0718, 0.2233], ["Sc", 0.018, 0.8242, 0.7434], ["Al", 0.0723, 0.9015, 0.2632], ["Sc", 0.7678, 0.8178, 0.1447], ["N", 0.327, 0.5297, 0.317], ["Sc", 0.9078, 0.6114, 0.8739], ["O", 0.7483, 0.5381, 0.9463], ["Sc", 0.904, 0.2921, 0.0564], ["Sc", 0.1934, 0.4249, 0.1392], ["O", 0.7197, 0.078, 0.8179], ["Al", 0.5617, 0.3166, 0.6735], ["Sc", 0.2427, 0.9447, 0.9655], ["Al", 0.4004, 0.7428, 0.7493], ["O", 0.711, 0.5941, 0.5735], ["O", 0.5491, 0.6879, 0.726], ["Al", 0.1515, 0.2295, 0.9361], ["O", 0.5635, 0.9986, 0.4877], ["Al", 0.0036, 0.3256, 0.3225], ["O", 0.1772, 0.8018, 0.6393], ["Sc", 0.132, 0.6029, 0.6422], ["O", 0.1237, 0.8101, 0.9482], ["O", 0.3832, 0.9491, 0.0689], ["Sc", 0.4175, 0.4633, 0.9526], ["Sc", 0.4657, 0.4475, 0.4043], ["O", 0.5714, 0.1392, 0.058], ["O", 0.4978, 0.372, 0.0763], ["N", 0.6521, 0.2227, 0.5665], ["O", 0.8559, 0.1194, 0.0532], ["O", 0.4051, 0.8708, 0.6584], ["Al", 0.968, 0.016, 0.006], ["O", 0.0503, 0.9847, 0.6638], ["O", 0.2777, 0.0312, 0.8158], ["N", 0.6548, 0.819, 0.9916], ["O", 0.0326, 0.4549, 0.5842], ["O", 0.8715, 0.5707, 0.3898], ["Sc", 0.8764, 0.5268, 0.5761], ["Sc", 0.6947, 0.627, 0.3784], ["Sc", 0.3447, 0.2057, 0.8018], ["Sc", 0.1057, 0.303, 0.6168], ["Sc", 0.9501, 0.7325, 0.4209], ["N", 0.774, 0.7871, 0.4333], ["O", 0.4361, 0.762, 0.2082], ["O", 0.6218, 0.3768, 0.8061], ["N", 0.3037, 0.6137, 0.7362], ["Sc", 0.7357, 0.9515, 0.4269], ["O", 0.2427, 0.4289, 0.5792], ["Sc", 0.6497, 0.5016, 0.1295], ["Sc", 0.0448, 0.0444, 0.4962], ["Sc", 0.6169, 0.0668, 0.6612], ["O", 0.9971, 0.727, 0.2447], ["N", 0.7033, 0.9558, 0.2342], ["O", 0.3607, 0.7849, 0.8968], ["O", 0.7973, 0.7386, 0.8071], ["O", 0.4541, 0.0869, 0.2611], ["Sc", 0.4181, 0.2188, 0.1114], ["Al", 0.7372, 0.3463, 0.2908], ["O", 0.964, 0.649, 0.039], ["Sc", 0.8146, 0.2037, 0.4919], ["O", 0.1555, 0.2488, 0.7812], ["Sc", 0.894, 0.0653, 0.7281], ["O", 0.1724, 0.0437, 0.2768], ["O", 0.7345, 0.6503, 0.197], ["N", 0.7744, 0.9542, 0.636], ["O", 0.1808, 0.8404, 0.1654], ["Sc", 0.7552, 0.9079, 0.863], ["O", 0.2465, 0.2516, 0.2005], ["N", 0.9535, 0.9205, 0.1412], ["N", 0.9433, 0.699, 0.6115], ["Sc", 0.2649, 0.1834, 0.3803], ["Al", 0.1855, 0.7957, 0.4775], ["O", 0.3739, 0.3832, 0.8004], ["O", 0.5179, 0.6061, 0.9948], ["Al", 0.7613, 0.4188, 0.8451], ["O", 0.8059, 0.2899, 0.9103], ["N", 0.8095, 0.406, 0.1567], ["O", 0.0681, 0.6425, 0.8057], ["Sc", 0.4775, 0.7935, 0.042], ["Sc", 0.6382, 0.2036, 0.9026], ["Al", 0.5592, 0.5934, 0.5952], ["Sc", 0.2452, 0.9694, 0.6617], ["Al", 0.6044, 0.0773, 0.1983], ["Al", 0.1297, 0.147, 0.1652], ["Al", 0.3552, 0.4715, 0.6761], ["N", 0.6898, 0.1868, 0.2998], ["N", 0.9269, 0.9484, 0.8658], ["N", 0.5109, 0.1781, 0.7589], ["Sc", 0.1807, 0.4882, 0.407], ["Al", 0.0442, 0.7767, 0.0903], ["O", 0.4085, 0.2741, 0.412], ["N", 0.5118, 0.6645, 0.453], ["Sc", 0.7771, 0.7664, 0.6177], ["N", 0.324, 0.8233, 0.4022], ["N", 0.4949, 0.4476, 0.5971], ["O", 0.864, 0.3363, 0.3941], ["O", 0.1396, 0.6478, 0.4657], ["N", 0.6214, 0.4586, 0.3111], ["Al", 0.3897, 0.679, 0.3352], ["Sc", 0.3326, 0.9143, 0.2354], ["O", 0.2638, 0.5305, 0.0119], ["O", 0.0792, 0.3388, 0.0199], ["O", 0.2254, 0.0932, 0.5333], ["Sc", 0.9193, 0.5628, 0.209], ["O", 0.9935, 0.2074, 0.2193], ["O", 0.1169, 0.2778, 0.4245], ["Sc", 0.5497, 0.1689, 0.4168], ["Sc", 0.6441, 0.6679, 0.8867], ["Sc", 0.2198, 0.6595, 0.8986], ["O", 0.9538, 0.1908, 0.6033], ["O", 0.3095, 0.2382, 0.9731], ["O", 0.8847, 0.061, 0.4053], ["N", 0.0679, 0.4571, 0.2586]]}, "structure_after_r2scan": {"lattice_angstrom": [[11.457, -0.38, -0.22], [-0.38, 11.55, 0.072], [-0.22, 0.072, 11.113]], "sites_fractional": [["N", 0.0936, 0.8853, 0.4225], ["O", 0.8574, 0.4679, 0.7306], ["Sc", 0.4905, 0.8131, 0.5121], ["N", 0.0806, 0.1047, 0.0317], ["Sc", 0.8484, 0.0841, 0.2443], ["Sc", 0.0808, 0.9143, 0.7697], ["Al", 0.0967, 0.8991, 0.2633], ["Sc", 0.7258, 0.8332, 0.1323], ["N", 0.3338, 0.5212, 0.3247], ["Sc", 0.9145, 0.6078, 0.8306], ["O", 0.7458, 0.5247, 0.9217], ["Sc", 0.9271, 0.3121, 0.0656], ["Sc", 0.2277, 0.4343, 0.1782], ["O", 0.6766, 0.0532, 0.8373], ["Al", 0.5539, 0.2812, 0.6647], ["Sc", 0.2337, 0.9881, 0.0014], ["Al", 0.3913, 0.709, 0.7269], ["O", 0.7242, 0.5837, 0.5623], ["O", 0.5455, 0.6624, 0.7122], ["Al", 0.1486, 0.2304, 0.9563], ["O", 0.5547, 0.9774, 0.4809], ["Al", 0.0049, 0.3377, 0.3472], ["O", 0.2007, 0.8233, 0.6466], ["Sc", 0.1315, 0.6387, 0.6521], ["O", 0.1131, 0.8398, 0.9609], ["O", 0.3834, 0.9144, 0.0448], ["Sc", 0.3845, 0.4926, 0.9639], ["Sc", 0.4857, 0.4422, 0.3828], ["O", 0.5698, 0.184, 0.0718], ["O", 0.3844, 0.3795, 0.1004], ["N", 0.6487, 0.1894, 0.5769], ["O", 0.8329, 0.1332, 0.0598], ["O", 0.4343, 0.8613, 0.6749], ["Al", 0.9364, 0.0355, 0.9923], ["O", 0.0313, 0.0062, 0.6309], ["O", 0.2321, 0.0123, 0.8106], ["N", 0.6285, 0.808, 0.9681], ["O", 0.0618, 0.4699, 0.5819], ["O", 0.8919, 0.5924, 0.3783], ["Sc", 0.8901, 0.5153, 0.5568], ["Sc", 0.711, 0.6355, 0.3681], ["Sc", 0.3338, 0.218, 0.8121], ["Sc", 0.0828, 0.3067, 0.6365], ["Sc", 0.9676, 0.7467, 0.4398], ["N", 0.7932, 0.7931, 0.4356], ["O", 0.4558, 0.7499, 0.2003], ["O", 0.63, 0.3137, 0.8057], ["N", 0.3105, 0.5954, 0.6359], ["Sc", 0.7307, 0.9461, 0.4423], ["O", 0.2591, 0.3577, 0.5639], ["Sc", 0.6827, 0.5216, 0.1138], ["Sc", 0.0589, 0.0482, 0.4644], ["Sc", 0.5952, 0.0323, 0.672], ["O", 0.0301, 0.7673, 0.2081], ["N", 0.6982, 0.974, 0.2405], ["O", 0.3494, 0.6967, 0.8796], ["O", 0.7951, 0.7311, 0.81], ["O", 0.4686, 0.0736, 0.2531], ["Sc", 0.3978, 0.2187, 0.1485], ["Al", 0.7498, 0.3615, 0.287], ["O", 0.982, 0.6433, 0.0146], ["Sc", 0.8026, 0.2191, 0.4952], ["O", 0.1592, 0.2517, 0.7983], ["Sc", 0.8807, 0.059, 0.684], ["O", 0.0237, 0.0319, 0.2641], ["O", 0.7511, 0.667, 0.1848], ["N", 0.7398, 0.9277, 0.6481], ["O", 0.2207, 0.9535, 0.1889], ["Sc", 0.7609, 0.8989, 0.8611], ["O", 0.2297, 0.2254, 0.2408], ["N", 0.8733, 0.8948, 0.0525], ["N", 0.9498, 0.6848, 0.6262], ["Sc", 0.2673, 0.2337, 0.4334], ["Al", 0.2122, 0.8051, 0.4816], ["O", 0.3724, 0.3939, 0.8082], ["O", 0.5334, 0.5804, 0.0035], ["Al", 0.7602, 0.4018, 0.8301], ["O", 0.8334, 0.2999, 0.9126], ["N", 0.8361, 0.4265, 0.1589], ["O", 0.0924, 0.6006, 0.82], ["Sc", 0.4623, 0.7662, 0.0199], ["Sc", 0.6897, 0.1869, 0.9407], ["Al", 0.5716, 0.5714, 0.585], ["Sc", 0.3173, 0.9975, 0.6574], ["Al", 0.6144, 0.1007, 0.1988], ["Al", 0.0976, 0.1499, 0.1888], ["Al", 0.3622, 0.4488, 0.6543], ["N", 0.6985, 0.2029, 0.312], ["N", 0.9311, 0.986, 0.8377], ["N", 0.4382, 0.1457, 0.6912], ["Sc", 0.1974, 0.5136, 0.4426], ["Al", 0.9862, 0.7916, 0.0543], ["O", 0.4314, 0.2698, 0.3692], ["N", 0.5341, 0.6501, 0.4409], ["Sc", 0.7868, 0.7528, 0.6231], ["N", 0.3479, 0.8074, 0.3987], ["N", 0.5072, 0.4211, 0.5886], ["O", 0.8659, 0.3655, 0.4128], ["O", 0.1354, 0.6676, 0.4635], ["N", 0.6372, 0.4673, 0.2896], ["Al", 0.4064, 0.6699, 0.3303], ["Sc", 0.3846, 0.91, 0.2328], ["O", 0.2558, 0.5614, 0.056], ["O", 0.1056, 0.3476, 0.0383], ["O", 0.2445, 0.0803, 0.5083], ["Sc", 0.954, 0.5688, 0.212], ["O", 0.976, 0.2354, 0.2308], ["O", 0.0819, 0.2445, 0.4508], ["Sc", 0.5448, 0.1506, 0.4213], ["Sc", 0.6417, 0.6565, 0.8746], ["Sc", 0.1724, 0.6703, 0.9559], ["O", 0.9206, 0.2301, 0.6373], ["O", 0.3002, 0.1758, 0.9893], ["O", 0.8697, 0.0685, 0.4426], ["N", 0.0865, 0.4644, 0.2897]]}, "run_times": ["r²SCAN and HSE06 on the channel's crystal in our DFT code (4 atoms): 11 s on 16 vCPUs (Intel Xeon).", "melt, quench and vibrations of the glass with PET-MAD, 6 runs (115 atoms): 3,488 to 3,741 s each on 4 vCPUs (AMD EPYC).", "r²SCAN relaxation of the glass in our DFT code, 6 runs (115 atoms): 104 to 946 s each on 16 vCPUs (AMD EPYC, Intel Xeon).", "levels of the glass in our DFT code, once with HSE06 and twice with dielectric-dependent PBE0, 6 runs (115 atoms): 232 to 732 s each on 16 vCPUs (AMD EPYC, Intel Xeon).", "melt and quench of the insulator on the channel with PET-MAD, 10 runs (298 atoms): 1,463 to 2,697 s each on 16 vCPUs (AMD EPYC).", "r²SCAN relaxation of the stack in our DFT code, 10 runs (388 atoms): 318 to 894 s each on 16 vCPUs (AMD EPYC, Intel Xeon)."]}